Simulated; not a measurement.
{"formula": "BaRh4B", "space_group": "P6/mmm", "property": "plasma frequency and Fermi velocity", "method": {"name": "r²SCAN", "program": "The DFT code and BoltzTraP2 26.3.1", "known_error": "In our tests on 28 metals, its plasma frequencies missed the measured ones by 13% in the median and were mostly too high, most of all in the magnets Fe and FeSn, at 1.7 and 2.6 times the measured."}, "notes": ["BoltzTraP2 interpolated the bands from 210 irreducible k-points. The sums over the Fermi surface are at 300 K, without spin–orbit coupling. The plasma frequency is Drude's, unscreened. All electrons are taken to have one mean free path λ, which isn't calculated. Correlations that make electrons heavier are left out.", "These are the figures of the magnetic order that is given, and can change much with that order."], "caution": "The crystal's structure or ground state is in some doubt; see the notes after the results.", "values": {"plasma_frequency_eV": 3.2, "rms_fermi_velocity_1e5_m_per_s": 2.72, "resistivity_times_mean_free_path_1e-16_ohm_m2": 14.6, "lowest_plasma_frequency_eV": 3.08, "highest_plasma_frequency_eV": 3.42, "resistivity_times_mean_free_path_along_best_axis_1e-16_ohm_m2": 12.5, "resistivity_times_mean_free_path_along_worst_axis_1e-16_ohm_m2": 16.0, "spin_polarisation_of_current_percent": 24}, "structure": {"cell": {"a": 5.63, "c": 7.128}, "sites": [["Ba", "1a", 0, 0, 0], ["Ba", "1b", 0, 0, 0.5], ["Rh", "2c", "1/3", "2/3", 0], ["Rh", "6i", 0.5, 0, 0.3006], ["B", "2d", "1/3", "2/3", 0.5]], "relaxed_in": "r²SCAN", "starting_structure": "a calculated one from the Alexandria database"}, "ground_state": {"method": "r²SCAN", "program": "dft", "energy_above_hull_meV_per_atom": 53, "magnetic_order": "ferromagnetic"}, "notes_on_the_results": {"notes": ["The plasma frequency is 3.08 eV in the ab plane and 3.42 along c, with a root mean square of 3.20.", "The resistivity times λ is 16.0 × 10⁻¹⁶ Ω m² in the ab plane and 12.5 along c, with a harmonic mean of 14.6.", "The mean plasma frequency is 2.52 eV for the majority spin and 1.97 eV for the minority spin, which add in squares. In these sums the two spins have 0.44 and 0.42 states per eV and atom, with root-mean-square velocities of 3.01 and 2.39 × 10⁵ m/s. With one relaxation time, the current's spin polarisation is 24%, in favour of the majority spin.", "The remaining notes are on the crystal's structure and ground state.", "DFT often gives a metal weak moments that the real one lacks, so this one's may not be real.", "The ground state leaves out spin–orbit coupling, which is strong on Rh, and can change or remove the moments, and with them the order and any gap."]}, "run_times": {"this_property": ["r²SCAN single point with band energies, 5 runs (12 atoms, 567 k-points, spin-polarised): from 16 s (bands at 95 k-points) to 65 s (bands at 320 k-points) on 16 vCPUs, summing to 3.0 min.", "BoltzTraP2, band interpolation and Boltzmann transport, 3 runs (12 atoms, 20 bands): from 6 s (40 irreducible k-points) to 8 s (210 irreducible k-points) on 4 vCPUs (Intel Xeon), summing to 20 s.", "Together these used 49 vCPU-minutes."]}}